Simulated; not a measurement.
{"formula": "BiMgO3", "space_group": "Pnma", "property": "lattice thermal conductivity", "of": {"temperature_K": 300}, "method": {"name": "harmonic phonons by finite displacements in r²SCAN", "program": "Our DFT code for the forces and phonopy 4.13 for the interpolation, with our own scripts for the force constants and sums", "known_error": "In our tests of r²SCAN, 11 of 136 crystals with a measured structure had an imaginary mode, and in 7 crystals whose lowest mode was at 20i to 73i cm⁻¹, VASP's lay within 9 cm⁻¹ of it."}, "notes": ["The electrons are smeared by 0.15 eV, which weakens any anomaly that comes from the Fermi surface.", "In a metal an imaginary mode can depend on the functional: in our test on a compound without moments, one of about 70i cm⁻¹ in r²SCAN was a real 75 in PBEsol.", "The k-points can move a metal's low modes far: in our tests a denser mesh raised one by half in one metal, and made a large imaginary one real in another.", "The vibrations are calculated without spin–orbit coupling, which can shift them with such heavy atoms."], "caution": "Some of these results are doubtful; see the notes after them.", "values": {"conductivity_W_per_m_K": null}, "structure": {"cell": {"a": 5.641, "b": 7.894, "c": 5.34}, "sites": [["Bi", "4c", 0.0555, 0.25, 0.4777], ["Mg", "4a", 0, 0, 0], ["O", "4c", 0.4328, 0.25, 0.6412], ["O", "8d", 0.1881, 0.5689, 0.6846]], "relaxed_in": "r²SCAN", "starting_structure": "a calculated one from the Open Quantum Materials Database"}, "ground_state": {"method": "r²SCAN", "program": "our DFT code", "energy_above_hull_meV_per_atom": 86, "magnetic_order": "none"}, "notes_on_the_results": {"notes": ["No conductivity was calculated, since the Boltzmann equation needs every phonon to be real.", "The imaginary modes weren't calculated again with more k-points, although too few can make one where the bands are steep.", "There are imaginary modes at 8 of the 8 wavevectors that were calculated. The lowest calculated mode is 462i cm⁻¹ at Γ. It has 98% of its kinetic energy on O. O moves furthest. So the crystal, as calculated, would distort at 0 K.", "The remaining notes are on the crystal's structure and ground state.", "By the formula's charges, its Bi has a partly filled s shell, so in the real crystal those ions may split into two valences and open a gap. In our tests BaBiO₃, SrBiO₃ and BiO₂ were metals with one Bi site, but had gaps in lower forms with two."]}, "run_times": {"this_property": ["Our DFT code, r²SCAN single point (20 atoms, 192 k-points): 25 s on 4 vCPUs (AMD EPYC).", "Our DFT code, r²SCAN single point, 80 runs: from 14 s (20 atoms, 192 k-points) to 67 s (40 atoms, 96 k-points) on 16 vCPUs (AMD EPYC), summing to 53 min.", "phonopy, phonon spectrum and thermal properties from given force constants (20 atoms): 3 s on 4 vCPUs (AMD EPYC).", "phonopy, phonon density of states from given force constants (20 atoms): 2 s on 4 vCPUs (AMD EPYC).", "Together these used 14 vCPU-hours."]}}